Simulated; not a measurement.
{"formula": "TiF4", "space_group": "Pnma", "property": "point defect", "of": {"defect": "Si on Ti's site", "site": ["Ti", "4c", 0.0983, 0.25, 0.5522]}, "method": {"name": "r²SCAN+rVV10 supercell at one k-point, searched from several starting structures in PBEsol, corrected for its size, and set against HSE06's band edges", "program": "VASP 6.6.1, with our DFT code for the band edges and the permittivity, and pydefect 0.10.1 for the correction"}, "notes": ["Charges from +2 to −2 were calculated, in a supercell of 180 atoms whose images lie 9.4 Å apart. There, at one mean-value k-point, away from Γ, VASP relaxed 17 defect structures with PBEsol, and then, with r²SCAN+rVV10, the best at each charge that the defect held. A relaxation stops, often at its first step in the second functional, once it is predicted to gain under 4 meV more in the first or 8 meV in the second, and that gain is counted. One that runs out of steps may have up to 50 meV left. The size correction (after Kumagai and Oba) uses a static permittivity of 5 to 22 by axis. Of three sites it is on the one that is lowest at a charge of 0, by 0.02 and 0.02 eV in PBEsol. Its other charges were started only there, and on another site its levels may differ.", "An electron that might trap itself beside it wasn't sought. Only the nearest neighbours are listed, so longer bonds may be left out.", "The remaining notes are on the crystal's structure and ground state.", "A real form can lie above another if it is made at high pressure or temperature. DFT can also misrank two forms, as r²SCAN puts rutile above anatase, and hcp Co above bcc.", "The gap of a halide in r²SCAN+rVV10 is typically 25 to 35% too narrow, by our tests."], "caution": "Some of these results are doubtful; see the notes after them.", "structure": {"cell": {"a": 22.131, "b": 3.859, "c": 9.401}, "sites": [["Ti", "4c", 0.0732, 0.25, 0.1434], ["Ti", "4c", 0.0983, 0.25, 0.5522], ["Ti", "4c", 0.2366, 0.25, 0.297], ["F", "4c", 0.0242, 0.25, 0.6169], ["F", "4c", 0.0694, 0.25, 0.3549], ["F", "4c", 0.0895, 0.25, 0.9633], ["F", "4c", 0.1386, 0.25, 0.7114], ["F", "4c", 0.1606, 0.25, 0.1847], ["F", "4c", 0.1769, 0.25, 0.4511], ["F", "4c", 0.2715, 0.25, 0.7992], ["F", "4c", 0.2753, 0.25, 0.1348], ["F", "4c", 0.296, 0.25, 0.4189], ["F", "4c", 0.3997, 0.25, 0.0345], ["F", "4c", 0.4218, 0.25, 0.6605], ["F", "4c", 0.4943, 0.25, 0.365]], "relaxed_in": "r²SCAN+rVV10", "starting_structure": "a calculated one from the Materials Project"}, "values": {"stable_charges": null, "transition_levels": null, "formation_energy_with_fermi_level_at_valence_band_top_eV": null, "formation_energy_with_fermi_level_in_mid_gap_eV": null}, "ground_state": {"method": "r²SCAN+rVV10", "program": "our DFT code", "energy_above_hull_meV_per_atom": 9, "magnetic_order": "none"}, "notes_on_the_results": {"notes": ["The band edges are HSE06's, by our DFT code, 6.5 eV apart. Aligned by the mean electrostatic potential, HSE06's valence-band top lies 1.03 eV below r²SCAN+rVV10's, and its conduction-band bottom 0.65 eV above r²SCAN+rVV10's, whose gap is 4.78 eV with the supercell's settings. Unless it is said below, a deep level stays put while those edges move, so its depth changes by that edge's shift.", "The defect's levels aren't settled, since at a charge of +2 a run didn't finish or didn't settle.", "The study goes on without counting those runs of the defect, so none of the numbers below is settled. As the Fermi level rises through the gap, the defect's charge goes from +1 to 0. (+1/0) lies 2.75 eV above the valence-band top and 3.71 eV below the conduction-band bottom: its hole traps itself on a pair of F that were 2.42 Å apart. That comes from the closed shell's own orbital, counted from the band edge, which avoids the self-interaction that spreads such a carrier. This level moves with that edge, so HSE06's shift is no part of its depth. This study doesn't try the perfect crystal, which may trap a hole as deeply by itself.", "At a charge of 0, it has 6 F at 1.61 to 1.83 Å, where Ti had 6 F at 1.74 to 1.98 Å. At a charge of +1 the defect has the trapped hole. It is shared by two F, which close from 2.42 to 1.98 Å and hold 52% and 47% of its orbital.", "Formation energy, not settled: 0.60 eV with the Fermi level in mid-gap (−2.15 eV at the valence-band top and 0.60 eV at the conduction-band bottom), under the conditions of growth that favour the defect most, with chemical potentials, counted from the elements at 0 K, of −2.77 eV for Si and −4.00 eV for Ti, in equilibrium with solid SiF₄ from the Materials Project. Where the energy is below zero, the defect would form until it had moved the Fermi level.", "At a charge of +1 the defect can capture an electron from the conduction-band bottom, which frees 3.71 eV. Its luminescence isn't settled, since its levels aren't, so these numbers are only for information. The atoms then move, by 2.6 amu^½ Å in mass-weighted distance, and give 2.29 eV to phonons, so the emission peaks at 1.42 eV. Of that relaxation, 0.38 eV is the correction for the cell's size, mostly for the ions' polarisation beyond it. The motion and its forces are only those within the cell. By the forces that set off that motion, the phonons' mean energy is 71 meV, and so the Huang–Rhys factor is 32. That makes the band 0.95 eV wide at half its height in the cold, and 1.01 eV at 300 K. The two states' parabolas cross 0.22 eV up, which is the classical barrier to capture without light. Any error in HSE06's gap passes into these energies.", "At a charge of +2 at least one starting structure didn't settle, or rearranged the whole cell, and is left out. Not every starting structure settled in the search for a distortion that traps a hole at a charge of 0, so a lower state at a charge of +1 may have been missed.", "These further numbers aren't settled. A state at a charge of −1 isn't counted, since a carrier is too loosely held for this method to be trusted on its energy. If it is counted, then by r²SCAN+rVV10's own states, at +2, +1, 0 and −1, without the trapped one, (0/−1) lies 0.12 eV below the conduction-band bottom. A carrier in a wide orbital is counted from its band edge there, and moves with it from r²SCAN to HSE06. The energy of so spread an electron depends on the cell. At its one k-point, the perfect crystal's lowest empty level lies 0.00 eV above the conduction-band bottom.", "The remaining notes are on the crystal's structure and ground state.", "The crystal lies 9 meV per atom above another structure of this formula, one from our own calculations in space group P-42_1m."], "on_the_method": {"known_error": "This sort of defect wasn't checked systematically, but donors' levels deeper than 0.1 eV were 0.4 eV from measured ones on average, and anion vacancies' 0.6 eV; formation energies were 0.5 eV off for Schottky and Frenkel pairs, nearly all in halides, and a like calculation of neutral oxygen vacancies was 0.8 eV off."}}, "run_times": {"this_property": ["Our DFT code, r²SCAN single point (60 atoms, 12 k-points): 35 s on 4 vCPUs (AMD EPYC).", "Our DFT code, r²SCAN single point (60 atoms, 48 k-points): 28 s on 16 vCPUs (AMD EPYC).", "Our DFT code, r²SCAN single point with band energies, 3 runs (60 atoms, 12 k-points): from 11 s (bands at 6 k-points) to 40 s (bands at 49 k-points) on 16 vCPUs (AMD EPYC), summing to 65 s.", "Our DFT code, HSE06 single point with band energies (60 atoms, 10 k-points, bands at 1 k-point): 3.5 min on 32 vCPUs (AMD EPYC).", "Our DFT code, r²SCAN single point with band energies (60 atoms, 24 k-points, bands at 4 k-points): 15 s on 16 vCPUs (AMD EPYC).", "Our DFT code, r²SCAN DFPT Γ-point phonons, permittivity and Born charges with their ground state (60 atoms, 12 k-points, further k-points of its own for the field's response): 4.1 min on 16 vCPUs (AMD EPYC).", "pydefect, finite-size charge corrections, 20 runs: 3 to 12 s each on 4 vCPUs, summing to 2.0 min.", "Its runs, timed or not, include those on the perfect crystal, and any on an element, but not those behind its hull of competing phases."]}}